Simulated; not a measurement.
{"formula": "VMnFeAl", "space_group": "F-43m", "property": "magnetic ground state among collinear orders", "method": {"name": "r²SCAN", "program": "dft", "known_error": "On metals of V to Ni other than oxides and halides in our tests, it told rightly whether a magnet has a net moment or is an antiferromagnet in 82 of 96, made strong magnets' net moments 14% too large on average, and gave moments to 13 of 22 that have no magnetic order. Its competing phases and elements may have used any of our builds. Put on one zero, their energies agreed within 0.13 meV per atom in nine of ten, but about one magnetic run in fifty ended in another state."}, "notes": ["The moments are spins alone, and a site's is that within a sphere whose radius is about 0.4 of its atom's shortest bond.", "Moments that are too large can reverse the polarisation's sign, as they do in iron.", "r²SCAN puts the magnetic metals Cr, Fe and Co too low in energy beside many of their compounds, so one that has been made can seem unstable, most of all where that element is among its competing phases.", "In our tests r²SCAN made most magnetic metals' net moments too large, a few by over half. A weak moment can be several times too large, and even a large one may not be real."], "caution": "Some of these results are doubtful; see the notes after them.", "values": {"magnetic_order": "ferrimagnetic", "kind_of_order_is_decided_in_this_method": true, "net_moment_μB_per_formula_unit": 4.08, "magnetisation_T": 0.89, "site_moments_μB": {"V": -1.62, "Mn": 3.34, "Fe": 2.69}, "spin_polarisation_at_fermi_level_percent": -24, "list_of_orders": [{"order": "the ground state's order (spins opposed in all of the Mn–V pairs at 2.59 Å, all of the Fe–V pairs at 2.59 Å and none of the Fe–Mn pairs at 2.99 Å)", "energy_meV_per_magnetic_atom": 0}, {"order": "spins opposed in 1/3 of the Fe–Mn pairs at 2.99 Å (0.1 μB on V)", "energy_meV_per_magnetic_atom": 131}, {"order": "Mn opposed to V (spins opposed in all of the Mn–V pairs at 2.59 Å, none of the Fe–V pairs at 2.59 Å and all of the Fe–Mn pairs at 2.99 Å) (0.2 μB on Fe)", "energy_meV_per_magnetic_atom": 158}]}, "measured": ["Measured: saturation moment per atom 0.21 μB (quaternary Heusler with Fe/Mn disorder, 3 K, isothermal magnetization)."], "structure": {"cell": {"a": 5.974}, "sites": [["V", "4a", 0, 0, 0], ["Mn", "4c", 0.25, 0.25, 0.25], ["Fe", "4d", 0.75, 0.75, 0.75], ["Al", "4b", 0.5, 0.5, 0.5]], "relaxed_in": "r²SCAN", "starting_structure": "a calculated one from the Open Quantum Materials Database"}, "ground_state": {"method": "r²SCAN", "program": "dft", "energy_above_hull_meV_per_atom": 60}, "notes_on_the_results": {"notes": ["By their coarse meshes of k-points, the list's energies can be several meV off.", "The polarisation is averaged over about 0.1 eV, and is negative since it favours the minority spin.", "Spins are opposed in all of the Fe–V pairs at 2.59 Å and in all of the Mn–V pairs at 2.59 Å.", "This is the lowest state found from 21 collinear starts. The list's distances and energies, per V or Mn or Fe atom, are from rougher runs with fewer k-points, on one structure close to the final one. With the two compared states relaxed and with the full k-points, this state lies 58 meV per V or Mn or Fe atom below the state that parallel spins led to. Some spins of a parallel start turned over by themselves, so there is no relaxed parallel state to compare with. The list leaves out further states, from +176 up."]}}